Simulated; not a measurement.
{"formula": "Ba2TiS4", "space_group": "Pnma", "property": "point defect", "of": {"defect": "La on Ba's site", "site": ["Ba", "4c", 0.0246, 0.25, 0.1734]}, "method": {"name": "r²SCAN+rVV10 supercell at one k-point, searched from several starting structures in PBEsol, corrected for its size, and set against HSE06's band edges", "program": "VASP 6.6.1, with our DFT code for the band edges and the permittivity, and pydefect 0.10.1 for the correction"}, "notes": ["Charges from +1 to −1 were calculated, in a supercell of 56 atoms whose images lie 11.4 Å apart. There, at one mean-value k-point, away from Γ, VASP relaxed 14 defect structures with PBEsol, and then, with r²SCAN+rVV10, the best at each charge that the defect held. A relaxation stops, often at its first step in the second functional, once it is predicted to gain under 4 meV more in the first or 8 meV in the second, and that gain is counted. One that runs out of steps may have up to 50 meV left. The size correction (after Kumagai and Oba) uses a static permittivity of 12 to 20 by axis. Of two sites it is on the one that is lowest at a charge of +1, by 0.42 eV in PBEsol. Its other charges were started only there, and on another site its levels may differ.", "Where La has a partly filled d or f shell, its levels are less sure, since r²SCAN misplaces such a shell.", "The remaining notes are on the crystal's structure and ground state.", "The gap in r²SCAN+rVV10 is typically 20 to 30% too narrow, by our tests."], "caution": "Some of these results are doubtful; see the notes after them.", "structure": {"cell": {"a": 9.083, "b": 6.815, "c": 12.329}, "sites": [["Ba", "4c", 0.0246, 0.25, 0.1734], ["Ba", "4c", 0.367, 0.25, 0.9168], ["Ti", "4c", 0.2721, 0.25, 0.5737], ["S", "4c", 0.0187, 0.25, 0.9067], ["S", "4c", 0.1927, 0.25, 0.4009], ["S", "8d", 0.1672, 0.5096, 0.6503]], "relaxed_in": "r²SCAN+rVV10", "starting_structure": "a measured one from the Crystallography Open Database"}, "values": {"host_band_gap_eV": 2.96, "stable_charges": [1, 0], "further_charges_may_be_stable": true, "transition_levels": [{"charges": "+1/0", "above_valence_band_eV": 2.48, "below_conduction_band_eV": 0.47, "kind": "electron localised at the defect"}], "formation_energy_with_fermi_level_at_valence_band_top_eV": {"+1": -1.53, "0": 0.95}, "formation_energy_with_fermi_level_in_mid_gap_eV": -0.05, "growth_for_these_energies": {"favours_the_defect": "most", "chemical_potentials_from_elements_at_0_K_eV": {"La": -4.04, "Ba": -3.45}, "in_equilibrium_with": ["solid Ba₃TiS₅ from the Materials Project", "solid La₈Ti₇S₂₂ (structure by analogy)"]}, "unpaired_electrons": {"+1": 0, "0": 1}, "capture_of_a_carrier": {"charge_before": 0, "captures": "hole", "zero_phonon_line_eV": 2.48, "relaxation_energy_eV": 0.45, "mean_phonon_energy_meV": 33, "huang_rhys_factor": 13.8, "classical_barrier_to_nonradiative_capture_eV": 2.31, "emission_peak_if_radiative_eV": 2.03, "emission_width_at_300_K_eV": 0.38}}, "ground_state": {"method": "r²SCAN+rVV10", "program": "our DFT code", "energy_above_hull_meV_per_atom": 0, "magnetic_order": "none"}, "notes_on_the_results": {"notes": ["Aligned by the mean electrostatic potential, HSE06's valence-band top lies 0.33 eV below r²SCAN+rVV10's, and its conduction-band bottom 0.26 eV above r²SCAN+rVV10's, whose gap is 2.37 eV with the supercell's settings. Unless it is said below, a deep level stays put while those edges move, so its depth changes by that edge's shift.", "At the level (+1/0) the electron is localised on a single Ti (one with 4 S neighbours). Its energy is taken from the orbital that it fills, in the distorted cell with that orbital empty, since r²SCAN would spread it out, and moves with the conduction-band bottom from r²SCAN to HSE06. It isn't known whether the defect can turn negative, since no starting structure put a second electron into the first one's distortion.", "At a charge of +1, it has 8 S at 2.98 to 3.14 Å and 1 Ti at 3.78 Å, where Ba had 9 S at 3.15 to 3.57 Å and 1 Ti at 3.81 Å (of which 1 S is now 4.12 Å away). At a charge of 0 the defect has the localised electron. 59% of its orbital is on one Ti, with 17% on one La nearby. The Ti's 4 bonds to S, of 2.22 to 2.26 Å, lengthen by between 0.02 and 0.06 Å. Farther out, one La at 3.78 Å moves most, by 0.22 Å inwards.", "At a charge of 0 the defect can capture a hole from the valence-band top, which frees 2.48 eV. The atoms then move, by 3.4 amu^½ Å in mass-weighted distance, and give 0.45 eV to phonons, so the emission peaks at 2.03 eV. Of that relaxation, 0.20 eV is the correction for the cell's size, mostly for the ions' polarisation beyond it. The motion and its forces are only those within the cell. By the forces that set off that motion, the phonons' mean energy is 33 meV, and so the Huang–Rhys factor is 14. That makes the band 0.28 eV wide at half its height in the cold, and 0.38 eV at 300 K. The two states' parabolas cross 2.3 eV up, which is the classical barrier to capture without light. Any error in HSE06's gap passes into these energies. Stiff modes rule the phonons' mean energy, so the Huang–Rhys factor is a lower bound. The hole is taken from its band's edge, though by this method it first traps itself in this crystal, by perhaps 0.19 eV, which would lower the zero-phonon line by as much. In our tests in GaN, this method's emission peaks were 0.15 to 0.9 eV too low.", "These further numbers aren't settled. A state at a charge of −1 isn't counted, since this method can't put a further, loosely held electron on the same footing as the trapped first one. If it is counted, then by r²SCAN+rVV10's own states, at +1, 0 and −1, without the trapped one, (+1/−1) lies 0.19 eV below the conduction-band bottom.", "With the Fermi level less than 1.53 eV above the valence-band top its energy is below zero, so it would form until it had pushed the Fermi level back.", "Only the nearest neighbours are listed, so longer bonds may be left out. HSE06 often makes so wide a gap too narrow, by a few tenths of an eV or, in the widest, by over 2 eV, so levels may lie further from one edge or both than is given, and one just inside the true gap may be missed. The edges' error also passes into the formation energies of charged states, and of those with a shallow or localised carrier.", "The remaining notes are on the crystal's structure and ground state.", "Learned potentials relaxed some other structures of this formula and put them higher, and DFT didn't calculate them, so one may still be lower."], "on_the_method": {"known_error": "Twenty donors' levels were 0.15 eV from measured ones on average, but the seven deeper than 0.1 eV were 0.4 off and the worst 1.4; formation energies were 0.5 eV off for Schottky and Frenkel pairs, nearly all in halides, and a like calculation of neutral oxygen vacancies was 0.8 eV off."}}, "run_times": {"this_property": ["Our DFT code, r²SCAN single point (28 atoms, 18 k-points): 20 s on 4 vCPUs (AMD EPYC).", "Our DFT code, r²SCAN single point (28 atoms, 48 k-points): 13 s on 16 vCPUs (AMD EPYC).", "Our DFT code, r²SCAN single point with band energies, 2 runs (28 atoms, 18 k-points): 13 s (bands at 19 k-points) and 23 s (bands at 44 k-points) on 16 vCPUs (AMD EPYC).", "Our DFT code, HSE06 single point with band energies (28 atoms, 18 k-points, bands at 1 k-point): 3.7 min on 32 vCPUs (AMD EPYC).", "Our DFT code, r²SCAN single point with band energies (28 atoms, 32 k-points, bands at 4 k-points): 14 s on 16 vCPUs (AMD EPYC).", "Our DFT code, r²SCAN DFPT Γ-point phonons, permittivity and Born charges with their ground state (28 atoms, 24 k-points, further k-points of its own for the field's response): 1.8 min on 16 vCPUs (AMD EPYC).", "pydefect, finite-size charge corrections, 24 runs: 2 to 3 s each on 4 vCPUs, summing to 60 s.", "Its runs, timed or not, include those on the perfect crystal, and any on an element, but not those behind its hull of competing phases."]}}